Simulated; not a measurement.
{"formula": "Cs2PdH4F10", "space_group": "P2_1/c", "property": "refractive index and optical absorption", "method": {"name": "r²SCAN by independent particles, moved to HSE06's gap, without excitons, local fields, phonons or spin–orbit coupling", "program": "dft", "known_error": "In our tests on 54 crystals with direct gaps over 1.2 eV, it missed the refractive index measured below the gap by 3% on average, while Abbe numbers were about a quarter too high, and absorption near the edge was often only half the measured."}, "notes": ["If this gap lies between the filled and the empty d levels of Pd, excitations within that shell can absorb light far below it.", "The onsets share the error of HSE06's gap. We have no test on such crystals, and in our tests on nine compounds of Pd, Pt or Ir without moments, none an oxide, fluoride or chloride, HSE06 missed the measured gap by 0.3 eV on average, either way.", "Coordinates of k are in the reciprocal axes of the conventional cell.", "The remaining notes are on the crystal's structure and ground state.", "In our tests on compounds of Rh, Ir, Pd, Pt or Au with oxygen or a halogen, the gap in r²SCAN was typically 30 to 50% narrower than HSE06's, which may itself be too wide."], "caution": "Some of these results are doubtful; see the notes after them.", "structure": {"cell": {"a": 7.813, "b": 6.959, "c": 10.296, "beta": 115.42}, "sites": [["Cs", "4e", 0.3645, 0.2177, 0.834], ["Pd", "2a", 0, 0, 0], ["H", "4e", 0.1822, 0.6036, 0.0046], ["H", "4e", 0.2254, 0.6996, 0.7686], ["F", "4e", 0.0131, 0.7379, 0.9468], ["F", "4e", 0.0455, 0.5809, 0.6907], ["F", "4e", 0.2679, 0.0239, 0.0642], ["F", "4e", 0.2866, 0.5155, 0.037], ["F", "4e", 0.3428, 0.7327, 0.3172]], "relaxed_in": "r²SCAN", "starting_structure": "a guess, made by putting other elements into another crystal's structure, and relaxing or resizing it with learned potentials"}, "values": {"refractive_index_at_long_wavelengths": 1.51, "electronic_permittivity": 2.29, "refractive_index_at_589_nm": 1.53, "refractive_index_at_589_nm_by_polarisation": {"at 7° from c": 1.51, "along b": 1.53, "nearly perpendicular to the bc plane": 1.56}, "birefringence_at_long_wavelengths": 0.044, "birefringence_at_589_nm": 0.046, "abbe_number": 42, "onset_of_direct_absorption_at_1_per_μm_eV": 4.73, "onset_above_band_gap_eV": 0.32, "onset_of_direct_absorption_at_10_per_μm_eV": 5.96, "direct_absorption_at_589_nm_per_μm": 0, "efficiency_of_an_ideal_solar_cell_0.5_μm_thick_by_direct_absorption_percent": 0.0}, "ground_state": {"method": "r²SCAN", "program": "dft", "energy_above_hull_meV_per_atom": 0, "magnetic_order": "none"}, "notes_on_the_results": {"notes": ["Every transition is moved up by 1.78 eV, which makes the least direct gap 4.42 eV, as in HSE06. That is also its band gap, to within 0.02 eV.", "The transition across r²SCAN's least direct gap, at the zone-boundary point k = (0.5, 0, 0), is forbidden or nearly so: its Kane energy 2|p|²/m is under 0.01 eV. The first transition at that point whose mean Kane energy is 1 eV or more lies 2.35 eV higher.", "Direct absorption that is under 1 per μm, but can still matter in a thick piece, begins at the least direct gap of 4.42 eV.", "Some polarisation reaches 1 per μm at 4.68 eV, and each has done so by 5.06 eV. But they don't all reach it at once until 5.99 eV.", "Up to 11 eV, the mean ε₂, smoothed by 0.1 eV, has peaks of 2.5 at 6.7 eV and 6.4 at 7.6 eV.", "Spin–orbit coupling, which is left out, narrows the band gap by 0.06 eV, and may move the onsets by as much."]}, "run_times": {"this_property": ["HSE06 single point with band energies (34 atoms, 24 k-points, bands at 5 k-points): 36 s on 32 vCPUs (Intel Xeon).", "r²SCAN single point with independent-particle optics (34 atoms, 36 k-points, 18-point k-mesh for the optics, 226 bands, k·p interpolation between the k-points): 23 s on 16 vCPUs (Intel Xeon).", "r²SCAN single point with independent-particle optics (34 atoms, 36 k-points, 1 k-point for the optics, 65 empty bands): 16 s on 16 vCPUs (Intel Xeon).", "Together these used 30 vCPU-minutes."]}}